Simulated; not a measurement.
{"formula": "BaZrSi3O9", "space_group": "P-6c2", "property": "Raman spectrum", "method": {"name": "harmonic modes at Γ, from force constants, Born charges and Raman tensors by perturbation theory in r²SCAN, with Placzek's formula for a powder's areas at 532 nm and 300 K, off resonance", "program": "The DFT code, with our own scripts for the modes, their symmetries and their areas", "known_error": "In our tests on 40 insulators, half of 110 measured Raman lines were met within 1.4%, and nine in ten within 7%; the line of largest area was the one that is measured strongest in 8 of 10 crystals (whose spectra we took from memory), and no efficiency was set against a measured one."}, "notes": ["Strongest means of largest area. Widths aren't calculated, and a narrow line may stand taller.", "Only a few kinds of bond are examined in naming a mode's motion, so it may also stretch others.", "Polar modes are given at their transverse frequencies, with only the Raman area that is scattered within about 15 cm⁻¹ of those. Their longitudinal and oblique waves scatter at other frequencies, and are left out of the lines, the total and the shares.", "Stability away from Γ wasn't calculated.", "The remaining notes are on the crystal's structure and ground state.", "The gap in r²SCAN is typically 20 to 30% too narrow, by our tests."], "caution": "Some of these results are doubtful; see the notes after them.", "values": {"lines_allowed_by_symmetry": 34, "strongest_line_cm-1": 957, "strongest_line_percent_of_area": 11, "strongest_line_efficiency_1e-9_per_cm_per_sr": 16, "total_efficiency_1e-9_per_cm_per_sr": 140, "lines": [{"frequency_cm-1": 74, "symmetry": "E″", "area_percent_of_strongest": 8, "kinetic_energy_and_motion": "Ba 88%"}, {"frequency_cm-1": 110, "symmetry": "E′", "area_percent_of_strongest": 12, "kinetic_energy_and_motion": "Ba 69%, O 17%"}, {"frequency_cm-1": 129, "symmetry": "E″", "area_percent_of_strongest": 34, "kinetic_energy_and_motion": "O 77%; turns Si₃O₉ groups"}, {"frequency_cm-1": 136, "symmetry": "E″", "area_percent_of_strongest": 4, "kinetic_energy_and_motion": "O 83%; bends Si₃O₉ groups"}, {"frequency_cm-1": 155, "symmetry": "E′", "area_percent_of_strongest": 38, "kinetic_energy_and_motion": "O 61%, Si 38%; shifts Si₃O₉ groups"}, {"frequency_cm-1": 178, "symmetry": "E″", "area_percent_of_strongest": 34, "kinetic_energy_and_motion": "Zr 44%, O 33%, Si 21%"}, {"frequency_cm-1": 195, "symmetry": "E″", "area_percent_of_strongest": 67, "kinetic_energy_and_motion": "O 92%; bends Si₃O₉ groups"}, {"frequency_cm-1": 215, "symmetry": "E″", "area_percent_of_strongest": "<1", "kinetic_energy_and_motion": "O 85%"}, {"frequency_cm-1": 234, "symmetry": "E′", "area_percent_of_strongest": 5, "kinetic_energy_and_motion": "Zr 49%, O 35%, Si 16%"}, {"frequency_cm-1": 255, "symmetry": "A1′", "area_percent_of_strongest": 96, "kinetic_energy_and_motion": "O 57%, Si 43%; turns Si₃O₉ groups"}, {"frequency_cm-1": 287, "symmetry": "E′", "area_percent_of_strongest": "<1", "kinetic_energy_and_motion": "O 81%, Si 18%; bends Si₃O₉ groups"}, {"frequency_cm-1": 314, "symmetry": "E′", "area_percent_of_strongest": 8, "kinetic_energy_and_motion": "O 71%, Si 16%; bends Si₃O₉ groups"}, {"frequency_cm-1": 335, "symmetry": "A1′", "area_percent_of_strongest": 10, "kinetic_energy_and_motion": "O 78%, Si 22%; bends Si₃O₉ groups"}, {"frequency_cm-1": 359, "symmetry": "E″", "area_percent_of_strongest": 40, "kinetic_energy_and_motion": "O 84%; bends Si₃O₉ groups"}, {"frequency_cm-1": 369, "symmetry": "E′", "area_percent_of_strongest": 24, "kinetic_energy_and_motion": "O 89%; bends Si₃O₉ groups"}, {"frequency_cm-1": 376, "symmetry": "E″", "area_percent_of_strongest": 64, "kinetic_energy_and_motion": "O 95%; bends Si₃O₉ groups"}, {"frequency_cm-1": 384, "symmetry": "E′", "area_percent_of_strongest": 2, "kinetic_energy_and_motion": "O 93%; bends Si₃O₉ groups"}, {"frequency_cm-1": 441, "symmetry": "E′", "area_percent_of_strongest": 2, "kinetic_energy_and_motion": "O 67%, Si 33%; bends Si₃O₉ groups"}, {"frequency_cm-1": 456, "symmetry": "E′", "area_percent_of_strongest": 43, "kinetic_energy_and_motion": "O 62%, Si 28%; bends Si₃O₉ groups"}, {"frequency_cm-1": 501, "symmetry": "E″", "area_percent_of_strongest": 21, "kinetic_energy_and_motion": "O 65%, Si 33%; bends Si₃O₉ groups"}, {"frequency_cm-1": 511, "symmetry": "E″", "area_percent_of_strongest": 12, "kinetic_energy_and_motion": "O 62%, Si 29%; bends Si₃O₉ groups"}, {"frequency_cm-1": 522, "symmetry": "A1′", "area_percent_of_strongest": 46, "kinetic_energy_and_motion": "O 80%, Si 20%; bends Si₃O₉ groups"}, {"frequency_cm-1": 571, "symmetry": "A1′", "area_percent_of_strongest": 98, "kinetic_energy_and_motion": "O 91%; bends Si₃O₉ groups"}, {"frequency_cm-1": 634, "symmetry": "A1′", "area_percent_of_strongest": 25, "kinetic_energy_and_motion": "Si 56%, O 44%; stretches Si–O symmetrically"}, {"frequency_cm-1": 750, "symmetry": "E′", "area_percent_of_strongest": 2, "kinetic_energy_and_motion": "Si 58%, O 42%; stretches Si–O"}, {"frequency_cm-1": 751, "symmetry": "E′", "area_percent_of_strongest": "<1", "kinetic_energy_and_motion": "Si 57%, O 43%; stretches Si–O"}, {"frequency_cm-1": 923, "symmetry": "E′", "area_percent_of_strongest": 3, "kinetic_energy_and_motion": "O 69%, Si 31%; stretches Si–O symmetrically"}, {"frequency_cm-1": 934, "symmetry": "E′", "area_percent_of_strongest": 27, "kinetic_energy_and_motion": "O 70%, Si 30%; stretches Si–O symmetrically"}, {"frequency_cm-1": 949, "symmetry": "E″", "area_percent_of_strongest": 35, "kinetic_energy_and_motion": "O 58%, Si 42%; stretches Si–O antisymmetrically"}, {"frequency_cm-1": 957, "symmetry": "E″", "area_percent_of_strongest": 100, "kinetic_energy_and_motion": "O 61%, Si 39%; stretches Si–O antisymmetrically"}, {"frequency_cm-1": 978, "symmetry": "A1′", "area_percent_of_strongest": 2, "kinetic_energy_and_motion": "O 78%, Si 22%; stretches Si–O antisymmetrically"}, {"frequency_cm-1": 1028, "symmetry": "E′", "area_percent_of_strongest": "<1", "kinetic_energy_and_motion": "O 85%, Si 15%; stretches Si–O"}, {"frequency_cm-1": 1031, "symmetry": "E′", "area_percent_of_strongest": "<1", "kinetic_energy_and_motion": "O 84%, Si 15%; stretches Si–O"}, {"frequency_cm-1": 1042, "symmetry": "A1′", "area_percent_of_strongest": 14, "kinetic_energy_and_motion": "O 73%, Si 27%; stretches Si–O symmetrically"}], "optical_modes_by_where_symmetry_allows_them": {"Raman": "7A1′ + 12E″", "infrared": "6A2″", "Raman and infrared": "15E′", "neither Raman nor infrared": "5A1″ + 9A2′"}, "mean_electronic_permittivity": 2.86}, "structure": {"cell": {"a": 6.785, "c": 10.059}, "sites": [["Ba", "2a", 0, 0, 0], ["Zr", "2c", "1/3", "2/3", 0], ["Si", "6k", 0.4436, 0.054, 0.25], ["O", "6k", 0.4213, 0.2842, 0.25], ["O", "12l", 0.0857, 0.4061, 0.117]], "relaxed_in": "r²SCAN", "starting_structure": "a calculated one from the Materials Project"}, "ground_state": {"method": "r²SCAN", "program": "dft", "energy_above_hull_meV_per_atom": 0, "magnetic_order": "none"}, "notes_on_the_results": {"notes": ["The line at 571 cm⁻¹ is 98% as strong as the strongest, so a small error could make them change places.", "For the three strongest lines, the sites with at least 15% of the kinetic energy are: O2 (61%) and Si (39%) in the E″ line at 957 cm⁻¹; O1 (79%) in the A1′ line at 571 cm⁻¹; Si (43%), O2 (41%) and O1 (15%) in the A1′ line at 255 cm⁻¹. An element's sites are numbered in the structure's order."]}, "run_times": {"this_property": ["r²SCAN DFPT Γ-point phonons, permittivity and Born charges with their ground state (28 atoms, 48 k-points, further k-points of its own for the field's response): 77 s on 16 vCPUs (AMD EPYC).", "r²SCAN DFPT Raman tensors and χ⁽²⁾ with their ground state (28 atoms, 18 k-points, further k-points of its own for the field's response): 60 s on 16 vCPUs (AMD EPYC).", "Together these used 37 vCPU-minutes."]}}